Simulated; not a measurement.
{"formula": "TcBr3Cl", "space_group": "Cc", "property": "orbital make-up of the electronic states", "method": {"name": "r²SCAN+rVV10, with Löwdin's projections of the states", "program": "our DFT code", "known_error": "In our tests on 61 crystals, our DFT code and VASP agreed within 0.05 eV on a centre and 1 point on a share nine times in ten, but another choice of orbitals often changes a share by 10 to 60% of itself, and typically moves a centre by 0.1 eV, or by 0.3 for an early metal's d and 0.7 for a metal's p."}, "notes": ["Our DFT code projects the states on free atoms' orbitals, made orthogonal by Löwdin's method, and our own script averages over energy, so counts and shares are approximate.", "A shell's centre is the mean energy of the middle 80% of its filled states, over all its element's atoms, and its marks are the means around their 10% and 90% points. Its count includes its share of the bonds, so a formally empty shell has one too.", "Energies are from the valence-band top, and states are counted down to −12 eV, or −17 for Br 4p and Cl 3p. A shell may have gaps between its marks, so its centre is a mean and needn't be a level. Weight in a distant band can pull a mark far out, and the centre too.", "The shares of the highest filled and the lowest empty state are means over any states that are degenerate with them. Those within 0.3 eV can differ, since a flatter band nearby can outweigh that state.", "The rest of the states lies in shells that aren't named, such as most elements' outer s, or in no orbital, as between the atoms. Most metals' empty p shells aren't projected on, so their neighbours' counts and shares take in part of that weight.", "These states are calculated without spin–orbit coupling, which would split Br 4p.", "The remaining notes are on the crystal's structure and ground state.", "Without a U, the gap in r²SCAN+rVV10 of a compound with moments on an open d shell can be several times too narrow.", "r²SCAN+rVV10 can choose the wrong magnetic order, or give one to a crystal that really has none."], "structure": {"cell": {"a": 7.279, "b": 14.551, "c": 6.308, "beta": 123.35}, "sites": [["Tc", "4a", 0, 0.0723, 0], ["Br", "4a", 0.2329, 0.061, 0.4792], ["Br", "4a", 0.2456, 0.1828, 1.0013], ["Br", "4a", 0.2637, 0.4404, 0.0209], ["Cl", "4a", 0.2705, 0.3222, 0.4973]], "relaxed_in": "r²SCAN+rVV10", "starting_structure": "a calculated one from the Alexandria database"}, "values": {"filled_shells": {"Tc 4d": {"electrons_per_atom": 5.3, "centre_eV": -2.88, "lower_mark_eV": -4.5, "upper_mark_eV": -0.3}, "Br 4p": {"electrons_per_atom": 5.2, "centre_eV": -2.38, "lower_mark_eV": -4.5, "upper_mark_eV": -0.5}, "Cl 3p": {"electrons_per_atom": 5.3, "centre_eV": -2.31, "lower_mark_eV": -4.2, "upper_mark_eV": -0.6}}, "shares_within_0.3_eV_of_the_valence_band_top_percent": {"Br 4p": 52, "Tc 4d": 33, "Cl 3p": 14, "the rest": 1}, "shares_within_0.3_eV_of_the_conduction_band_bottom_percent": {"Tc 4d": 74, "Br 4p": 17, "Cl 3p": 7, "the rest": 2}, "shares_of_the_highest_filled_state_percent": {"Br 4p": 51, "Tc 4d": 33, "Cl 3p": 15, "the rest": 1}, "shares_of_the_lowest_empty_state_percent": {"Tc 4d": 75, "Br 4p": 17, "Cl 3p": 5, "the rest": 3}}, "ground_state": {"method": "r²SCAN+rVV10", "program": "our DFT code", "energy_above_hull_meV_per_atom": 5, "magnetic_order": "antiferromagnetic"}, "run_times": {"this_property": ["Our DFT code, r²SCAN+rVV10 single point with density of states (20 atoms, 48 k-points, 360-point k-mesh for the density of states, spin-polarised): 6.8 min on 16 vCPUs (Intel Xeon)."]}}